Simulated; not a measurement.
{"formula": "KTlBa2F8", "space_group": "P2/m", "property": "relaxed structure and formation energy", "method": {"name": "r²SCAN", "program": "our DFT code", "known_error": "On oxides and halides in our tests, it missed measured formation enthalpies by 0.07 eV per atom and volumes by 1% on average. Its competing phases and elements may have used any of our builds. Put on one zero, their energies agreed within 0.13 meV per atom in nine of ten, but about one magnetic run in fifty ended in another state."}, "notes": ["A learned potential took the relaxation's first steps, and DFT finished it. No distortion of lower symmetry was looked for, except any that an order of spins or orbitals brings, so the crystal may be unstable against one.", "The values with spin–orbit coupling rest on a further run, with no atom moved. All the others leave it out. In our tests on six compounds, our DFT code and VASP differed by 0.01 eV per atom on average in the coupling's effect on the formation energy.", "The hull is built from a list of measured and predicted phases of these elements, in the same method. Most of those were relaxed by a learned potential and then loosely by DFT, which in a few left the potential's cell as it was.", "Without spin–orbit coupling, which lowers free atoms of Tl, Pb, Bi and Po, the cohesive energy is too high.", "A label such as F1 counts that element's sites, in the structure's order.", "The formation energy is relative to bcc K, hcp Tl, bcc Ba and F₂ molecules.", "Our list of phases has no other structure of this formula, so none was compared.", "The gap of a halide in r²SCAN is typically 25 to 35% too narrow, by our tests."], "structure": {"cell": {"a": 4.333, "b": 8.449, "c": 5.938, "beta": 94.72}, "sites": [["K", "1a", 0, 0, 0], ["Tl", "1b", 0, 0.5, 0], ["Ba", "2l", 0.5, 0.2494, 0.5], ["F", "2m", 0.4791, 0, 0.7386], ["F", "2n", 0.4466, 0.5, 0.2135], ["F", "4o", 0.0337, 0.2981, 0.7653]], "relaxed_in": "r²SCAN", "before_relaxation": {"source": "a calculated one from the Alexandria database", "space_group": "P2/m", "cell": {"a": 4.442, "b": 8.572, "c": 6.01, "beta": 95.15}, "sites": [["K", "1a", 0, 0, 0], ["Tl", "1b", 0, 0.5, 0], ["Ba", "2l", 0.5, 0.2495, 0.5], ["F", "2m", 0.4835, 0, 0.7385], ["F", "2n", 0.4387, 0.5, 0.2153], ["F", "4o", 0.0365, 0.2984, 0.7631]]}}, "values": {"formation_energy_eV_per_atom": -3.26, "energy_above_hull_meV_per_atom": 57, "cohesive_energy_eV_per_atom": 4.43, "band_gap_eV": 3.35, "gap_is_direct": false, "least_direct_gap_eV": 3.37, "density_g_per_cm3": 5.14, "volume_Å3_per_atom": 18.06, "magnetic_order": "none", "formation_energy_with_spin_orbit_eV_per_atom": -3.249, "band_gap_with_spin_orbit_eV": 3.37, "least_direct_gap_with_spin_orbit_eV": 3.38, "dimensions_of_bonding": 3, "is_polar": false, "nearest_neighbours_Å": {"Tl–F": 2.22, "Ba–F": 2.55, "K–F": 2.63}, "neighbours": {"K": "8 F (2 at 2.63, 2 at 2.69 and 4 at 2.89 Å) [distorted KF₈ cube]", "Tl": "8 F (6 at 2.22 and 2 at 2.80 Å)", "Ba": "8 F at 2.55 to 2.72 Å [distorted BaF₈ cube]", "F1": "2 Ba at 2.55 Å and 2 K at 2.63 and 2.69 Å", "F2": "2 Tl at 2.22 and 2.80 Å and 2 Ba at 2.71 Å", "F3": "1 Tl at 2.22 Å, 2 Ba at 2.69 and 2.72 Å and 1 K at 2.89 Å"}, "lowest_mixture_of_other_formulas": [{"formula": "TlBa2F7", "space_group": "P2_1/c", "share_of_atoms": 0.417, "formation_energy_eV_per_atom": -3.375, "structure_is_from": "the Materials Project"}, {"formula": "K2TlF5", "space_group": "Pnma", "share_of_atoms": 0.333, "formation_energy_eV_per_atom": -2.596, "structure_is_from": "Alexandria"}, {"formula": "BaF2", "space_group": "Fm-3m", "share_of_atoms": 0.25, "formation_energy_eV_per_atom": -4.183, "structure_is_from": "the Materials Project"}], "energy_above_that_mixture_meV_per_atom": 57}, "notes_on_the_results": {"notes": ["Through its 8 F, Tl shares edges with 2 Tl and 8 Ba. Through its 8 F, Ba shares edges with 4 Tl and 4 Ba. That count leaves out K.", "No moments survive from a start with parallel spins.", "The band gap is indirect, from the zone-boundary point k = (0, 0.5, 0) to Γ. The least direct gap lies at Γ. Here k is in the reciprocal axes of the conventional cell."]}, "run_times": {"relaxation_and_ground_state": ["The learned potential PET-MAD, first guess at the structure, which DFT may not use (12 atoms): 10 s on 4 vCPUs (AMD EPYC).", "Our DFT code, r²SCAN single point, 3 runs (12 atoms): from 7 s (36 k-points) to 25 s (180 k-points) on 4 vCPUs (Intel Xeon), summing to 48 s.", "Our DFT code, r²SCAN relaxation (12 atoms, 48 k-points, 5 steps): 17 s on 4 vCPUs (Intel Xeon).", "Our DFT code, r²SCAN single point with band energies (12 atoms, 48 k-points, bands at 99 k-points): 9 s on 16 vCPUs (Intel Xeon).", "Our DFT code, r²SCAN single point with band energies (12 atoms, 48 k-points, bands at 30 k-points): 13 s on 4 vCPUs (Intel Xeon).", "Our DFT code, r²SCAN+SOC single point with band energies (12 atoms, 36 k-points, bands at 14 k-points): 7 s on 16 vCPUs (AMD EPYC).", "Together these used 10 vCPU-minutes."]}}